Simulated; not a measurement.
{"series": "exchange with a surface group, as the face changes (reaction: AsH₃(g) + Cl* → AsH₂* + HCl(g); crystal: GaAs; cover of the other sites: none; other atom's group: H; at a surface Ga atom)", "what_changes": "the face", "about": "These values are gathered from the members' own records, and the series may have further members that aren't given here. A pair of members is compared in the methods that have both. The methods disagree on it if two put it in opposite orders, each by more than any stated margin, and it's otherwise too close to tell if one is within that margin. Signs are counted likewise. A percentage is null where the mean size is within the margin. Agreement between methods doesn't show that they're right.", "quantities": [{"quantity": "the barrier from the lowest earlier minimum on the surface to the saddle, in eV"}, {"quantity": "the largest rise on the whole way from the reactants to the products, any desorption included, in eV"}, {"quantity": "the saddle's energy from the gas, in eV"}, {"quantity": "the adsorption energy, in eV", "methods_and_checks": ["Plane-wave PAW DFT on slabs in the DFT code, with no zero-point terms. A learned potential proposed the structures, r²SCAN+rVV10 converged them, and any other method is a single point on those. This sort of step hasn't been checked against measurements. Where 17 of our saddles' energies from the gas were set against experiments, mostly for small molecules on silicon and metals, r²SCAN+rVV10 was off by 0.38 eV on average (70% of their mean size), and too low in 16. On the same structures the error was 0.30 eV (55%) in rev-vdW-DF2, 0.28 eV (51%) in RPBE. RPBE has no dispersion term, so can put a state that dispersion binds, as it does a large adsorbed molecule, far too high. The methods' agreement is therefore also counted without it."], "members": [{"member": "(001)-c(4×4)α", "note": "Its own record lists a doubt.", "r²SCAN+rVV10": -0.68, "HSE06-D3(BJ)": -0.82, "rev-vdW-DF2": -0.54, "RPBE": -0.14}, {"member": "(110)", "note": "Its own record lists a doubt.", "r²SCAN+rVV10": -0.88, "HSE06-D3(BJ)": -1.07, "rev-vdW-DF2": -0.68, "RPBE": -0.17, "ωB97M-V": -0.9}, {"member": "(111)A-2×2", "note": "Its own record lists a doubt.", "r²SCAN+rVV10": -0.68, "HSE06-D3(BJ)": -0.82, "rev-vdW-DF2": -0.53, "RPBE": -0.12, "ωB97M-V": -0.68}], "agreement": {"margin": 0.03, "all methods but RPBE": {"on_each_member's_sign": {"agree": 3, "disagree": 0}, "on_each_pair's_order": {"agree": 2, "disagree": 0, "too_close_to_tell": 1}}, "all methods": {"on_each_member's_sign": {"agree": 3, "disagree": 0}, "on_each_pair's_order": {"agree": 1, "disagree": 0, "too_close_to_tell": 2}}, "HSE06-D3(BJ) against r²SCAN+rVV10": {"on_each_member's_sign": {"agree": 3, "disagree": 0}, "on_each_pair's_order": {"agree": 2, "disagree": 0, "too_close_to_tell": 1}, "mean_difference": -0.157, "mean_absolute_difference_as_percent_of_the_mean_size": 21.0, "mean_absolute_difference_in_changes_between_members_as_percent_of_their_mean_size": 25.0}, "rev-vdW-DF2 against r²SCAN+rVV10": {"on_each_member's_sign": {"agree": 3, "disagree": 0}, "on_each_pair's_order": {"agree": 2, "disagree": 0, "too_close_to_tell": 1}, "mean_difference": 0.163, "mean_absolute_difference_as_percent_of_the_mean_size": 21.9, "mean_absolute_difference_in_changes_between_members_as_percent_of_their_mean_size": 30.0}, "ωB97M-V against r²SCAN+rVV10": {"on_each_member's_sign": {"agree": 2, "disagree": 0}, "on_each_pair's_order": {"agree": 1, "disagree": 0}, "mean_difference": -0.01, "mean_absolute_difference_as_percent_of_the_mean_size": 1.3, "mean_absolute_difference_in_changes_between_members_as_percent_of_their_mean_size": 10.0}, "RPBE against r²SCAN+rVV10": {"on_each_member's_sign": {"agree": 3, "disagree": 0}, "on_each_pair's_order": {"agree": 1, "disagree": 0, "too_close_to_tell": 2}, "mean_difference": 0.603, "mean_absolute_difference_as_percent_of_the_mean_size": 80.8, "mean_absolute_difference_in_changes_between_members_as_percent_of_their_mean_size": 85.0}}}, {"quantity": "the reaction energy, in eV", "methods_and_checks": ["Plane-wave PAW DFT on slabs in the DFT code, with no zero-point terms. A learned potential proposed the structures, r²SCAN+rVV10 converged them, and any other method is a single point on those. This sort of step hasn't been checked against measurements. Where 17 of our saddles' energies from the gas were set against experiments, mostly for small molecules on silicon and metals, r²SCAN+rVV10 was off by 0.38 eV on average (70% of their mean size), and too low in 16. On the same structures the error was 0.30 eV (55%) in rev-vdW-DF2, 0.28 eV (51%) in RPBE. RPBE has no dispersion term, so can put a state that dispersion binds, as it does a large adsorbed molecule, far too high. The methods' agreement is therefore also counted without it."], "members": [{"member": "(001)-c(4×4)α", "note": "Its own record lists a doubt.", "r²SCAN+rVV10": 0.46, "HSE06-D3(BJ)": 0.35, "rev-vdW-DF2": 0.41, "RPBE": 0.46}, {"member": "(110)", "note": "Its own record lists a doubt.", "r²SCAN+rVV10": 0.57, "HSE06-D3(BJ)": 0.42, "rev-vdW-DF2": 0.52, "RPBE": 0.58, "ωB97M-V": 0.57}, {"member": "(111)A-2×2", "note": "Its own record lists a doubt.", "r²SCAN+rVV10": 0.6, "HSE06-D3(BJ)": 0.48, "rev-vdW-DF2": 0.55, "RPBE": 0.6, "ωB97M-V": 0.61}], "agreement": {"margin": 0.03, "all methods but RPBE": {"on_each_member's_sign": {"agree": 3, "disagree": 0}, "on_each_pair's_order": {"agree": 2, "disagree": 0, "too_close_to_tell": 1}}, "all methods": {"on_each_member's_sign": {"agree": 3, "disagree": 0}, "on_each_pair's_order": {"agree": 2, "disagree": 0, "too_close_to_tell": 1}}, "HSE06-D3(BJ) against r²SCAN+rVV10": {"on_each_member's_sign": {"agree": 3, "disagree": 0}, "on_each_pair's_order": {"agree": 2, "disagree": 0, "too_close_to_tell": 1}, "mean_difference": -0.127, "mean_absolute_difference_as_percent_of_the_mean_size": 23.3, "mean_absolute_difference_in_changes_between_members_as_percent_of_their_mean_size": 28.6}, "rev-vdW-DF2 against r²SCAN+rVV10": {"on_each_member's_sign": {"agree": 3, "disagree": 0}, "on_each_pair's_order": {"agree": 2, "disagree": 0, "too_close_to_tell": 1}, "mean_difference": -0.05, "mean_absolute_difference_as_percent_of_the_mean_size": 9.2, "mean_absolute_difference_in_changes_between_members_as_percent_of_their_mean_size": 0.0}, "ωB97M-V against r²SCAN+rVV10": {"on_each_member's_sign": {"agree": 2, "disagree": 0}, "on_each_pair's_order": {"agree": 0, "disagree": 0, "too_close_to_tell": 1}, "mean_difference": 0.005, "mean_absolute_difference_as_percent_of_the_mean_size": 0.9, "mean_absolute_difference_in_changes_between_members_as_percent_of_their_mean_size": 33.3}, "RPBE against r²SCAN+rVV10": {"on_each_member's_sign": {"agree": 3, "disagree": 0}, "on_each_pair's_order": {"agree": 2, "disagree": 0, "too_close_to_tell": 1}, "mean_difference": 0.00333, "mean_absolute_difference_as_percent_of_the_mean_size": 0.6, "mean_absolute_difference_in_changes_between_members_as_percent_of_their_mean_size": 7.1}}}]}